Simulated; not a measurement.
{"formula": "ZrAg", "space_group": "P4/nmm", "property": "relaxed structure and ground state", "method": {"name": "r²SCAN", "program": "ABINIT 10.8.3", "in_general": "The crystal is relaxed with density functional theory in ABINIT, a plane-wave PAW code, using r²SCAN, a meta-GGA functional, with spin. DFT starts from a learned potential's guess (PET-MAD or PET-OMat) where that lies near the starting structure, and from the starting structure too where the guess goes far. A few collinear magnetic orders are tried wherever a moment survives, and the relaxation keeps the starting symmetry unless such an order lowers it. All this is at 0 K, for perfectly ordered crystals, without zero-point energy, spin–orbit coupling, a Hubbard U or long-range dispersion forces. ABINIT's PAW files are the JTH set, which was made with PBE."}, "values": {"volume_Å3_per_atom": 20.0, "density_g_per_cm3": 8.27, "formation_energy_eV_per_atom": -0.127, "band_gap_eV": 0.0, "magnetic_order": "none"}, "structure": {"origin_choice": 2, "cell": {"a": 3.48, "c": 6.606}, "sites": [["Zr", "2c", 0.25, 0.25, 0.1443], ["Ag", "2c", 0.25, 0.25, 0.6131]], "relaxed_in": "r²SCAN", "starting_structure": "a measured one from the Crystallography Open Database", "before_relaxation": {"space_group": "P4/nmm", "origin_choice": 2, "cell": {"a": 3.468, "c": 6.603}, "sites": [["Zr", "2c", 0.25, 0.25, 0.145], ["Ag", "2c", 0.25, 0.25, 0.605]]}}, "measured": ["Measured at an unlisted temperature: a = 3.468 Å and c = 6.603 Å (Acta Chemica Scandinavica, 1952; COD 1509569). The relaxed volume is 0.7% larger. In the measured cell, the relaxed fractional coordinates put every atom within 0.06 Å of its measured place."], "notes_on_the_results": {"notes": ["Relaxed ZrAg: space group P4/nmm, 4 atoms in the primitive cell, 20.00 Å³ per atom, 8.27 g/cm³", "Neighbours: Zr has 6 Ag (4 at 2.94, 1 at 3.10 and 1 at 3.51 Å) and 8 Zr (4 at 3.11 and 4 at 3.48 Å). Ag has 4 Ag at 2.88 Å and 6 Zr (4 at 2.94, 1 at 3.10 and 1 at 3.51 Å) [4 more Ag at 3.48 Å].", "Formation energy: −0.127 eV per atom, from ω-Zr (space group P6/mmm, lower in r²SCAN than its usual form) and fcc Ag (space group Fm-3m).", "Magnetism: no moments. No lower state came from starting with parallel spins.", "Band gap (r²SCAN): none, so it is a metal. The density of states at the Fermi level, averaged over about 0.1 eV, is 0.53 per eV per atom."]}, "run_times": {"this_calculation": ["ABINIT, r²SCAN single point, 3 runs (4 atoms, light settings): from 48 s (294 k-points) to 82 s (294 k-points, spin-polarised) on 16 vCPUs (Intel Xeon), summing to 3.0 min.", "The learned potential PET-OMat, finite-difference Hessian to precondition DFT's relaxation, 2 runs (4 atoms): 7 to 10 s each on 4 vCPUs (Intel Xeon).", "ABINIT, r²SCAN relaxation, 2 runs (4 atoms, 2 steps): 95 s (216 k-points) and 3.8 min (1,352 k-points) on 16 vCPUs (Intel Xeon).", "ABINIT, r²SCAN single point with band energies (4 atoms, 512 k-points, bands at 148 k-points): 92 s on 16 vCPUs (Intel Xeon).", "Together these used 2.7 vCPU-hours."]}}